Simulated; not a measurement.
{"formula": "SrCaAuAs", "space_group": "F-43m", "property": "band gap", "method": {"name": "HSE06, without phonons or spin–orbit coupling, but for the values that name the coupling", "program": "dft", "known_error": "In our tests on 27 semiconductors to which it gave under 1 eV, HSE06 missed the measured gap by 0.2 eV on average."}, "notes": ["HSE06's band edges were sought on its k-mesh, at points where the ground state's bands lie at or near their edges, and where its own levels pointed to a narrower gap. So a place that symmetry doesn't fix is usually taken from those bands, and is only rough.", "The change that spin–orbit coupling makes to the gap is from HSE06 made self-consistent with it.", "In our tests on 16 gaps under 4 eV, HSE06 with the coupling was 0.2 eV narrower than measured on average, and it can be 1 eV narrower in an ionic crystal.", "Coordinates of k are in the reciprocal axes of the conventional cell."], "structure": {"cell": {"a": 7.382}, "sites": [["Sr", "4a", 0, 0, 0], ["Ca", "4b", 0.5, 0.5, 0.5], ["Au", "4c", 0.25, 0.25, 0.25], ["As", "4d", 0.75, 0.75, 0.75]], "relaxed_in": "r²SCAN+rVV10", "starting_structure": "a calculated one from the Alexandria database"}, "values": {"band_gap_eV": 0.65, "gap_type": "indirect", "valence_top_at": "L", "conduction_bottom_at": "near k = (0.42, 0, 0)", "least_direct_gap_eV": 0.79, "least_direct_gap_at": "L", "band_gap_with_spin_orbit_eV": 0.55, "gap_type_with_spin_orbit": "direct, or nearly so", "least_direct_gap_with_spin_orbit_eV": 0.55}, "ground_state": {"method": "r²SCAN+rVV10", "program": "dft", "energy_above_hull_meV_per_atom": 81, "band_gap_eV": 0.59, "band_gap_with_spin_orbit_eV": 0.51, "magnetic_order": "none"}, "run_times": {"this_property": ["HSE06 single point with band energies, 2 runs (4 atoms): 7 s (4×4×4 k-mesh, bands at 1 k-point) and 13 s (5×5×5 k-mesh, bands at 3 k-points) on 16 vCPUs (AMD EPYC).", "HSE06+SOC single point with band energies (4 atoms, 4×4×4 k-mesh, bands at 1 k-point): 23 s on 16 vCPUs (AMD EPYC).", "Together these used 11 vCPU-minutes."]}}